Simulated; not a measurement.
{"formula": "Ca3ZnP", "space_group": "Pnma", "property": "band gap", "method": {"name": "HSE06, without phonons or spin–orbit coupling", "program": "dft", "known_error": "We have no test on such magnets, and in our tests on 44 magnetic insulators of 3d metals HSE06 missed the measured gap by 0.7 eV on average."}, "notes": ["Whether the gap is direct is judged in the zone of the magnetic cell, which is twice as large as the crystal's primitive cell and folds its bands.", "The remaining notes are on the crystal's structure and ground state.", "r²SCAN+rVV10 can choose the wrong magnetic order, or give one to a crystal that really has none."], "structure": {"cell": {"a": 7.506, "b": 4.354, "c": 16.843}, "sites": [["Ca", "4c", 0.0173, 0.25, 0.0972], ["Ca", "4c", 0.1659, 0.25, 0.7106], ["Ca", "4c", 0.3684, 0.25, 0.944], ["Zn", "4c", 0.138, 0.25, 0.3004], ["P", "4c", 0.2643, 0.25, 0.5398]], "relaxed_in": "r²SCAN+rVV10", "starting_structure": "a calculated one from the Open Quantum Materials Database"}, "values": {"band_gap_eV": 0.22, "gap_type": "indirect, but nearly direct", "least_direct_gap_eV": 0.25, "sizes_of_the_largest_moments_within_atomic_spheres_μB": {"Zn": 0.18}}, "ground_state": {"method": "r²SCAN+rVV10", "program": "dft", "energy_above_hull_meV_per_atom": 66, "band_gap_eV": 0.3, "magnetic_order": "antiferromagnetic"}, "run_times": {"this_property": ["HSE06 single point with band energies, 5 runs (40 atoms, 6 k-points, spin-polarised): from 2.3 min to 3.8 min (both of those: bands at 10 k-points) on 32 vCPUs (Intel Xeon), summing to 15 min."]}}